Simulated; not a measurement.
{"formula": "Cu3Au", "space_group": "Pm-3m", "property": "relaxed structure and ground state", "method": {"name": "r²SCAN+D4", "program": "dft", "in_general": "The crystal is relaxed with density functional theory in a plane-wave PAW code, using r²SCAN+D4, with spin. That is r²SCAN, a meta-GGA functional, with the D4 correction for dispersion forces. DFT starts from a learned potential's guess (PET-MAD or PET-OMat) where that lies near the starting structure, and from the starting structure too where the guess goes far. A few collinear magnetic orders are tried wherever a moment survives, and the relaxation keeps the starting symmetry unless such an order lowers it. All this is at 0 K, for perfectly ordered crystals, without zero-point energy, spin–orbit coupling or a Hubbard U. D4 adds an attraction between pairs of atoms, whose strength goes by their elements, their numbers of neighbours and their estimated charges, and a term for triples. For many elements the pairs' strength can change abruptly with the number of neighbours, which put steps of up to 40 meV per atom in the energies of their measured crystals as we scaled the cells. Such steps turned up with Be, Na, Mg, K, Ca, Cr, Mn, Fe, Co, Ni, Rb, Sr, Tc, Ru, Pd, In, Sn, Cs, Ba, Eu, Re, Os, Tl and Pb, though seldom with some of them. Smaller ones, of up to about 7 meV per atom, also turned up with some of the other elements, most often Mo and W.", "caveats": ["It also exists as a random alloy. This is the ordered form, which has the same cubic axes."]}, "structure": {"cell": {"a": 3.719}, "sites": [["Cu", "3c", 0, 0.5, 0.5], ["Au", "1a", 0, 0, 0]], "relaxed_in": "r²SCAN+D4", "starting_structure": "a measured one from the Crystallography Open Database", "before_relaxation": {"space_group": "Pm-3m", "cell": {"a": 3.74}, "sites": [["Cu", "3c", 0, 0.5, 0.5], ["Au", "1a", 0, 0, 0]]}}, "values": {"volume_Å3_per_atom": 12.86, "density_g_per_cm3": 12.51, "formation_energy_eV_per_atom": -0.034, "band_gap_eV": 0.0, "magnetic_order": "none"}, "measured": ["Measured at an unlisted temperature: a = 3.740 Å (Crystal Structures, page 89, 1973; COD 9013496). The relaxed volume is 1.7% smaller."], "notes_on_the_results": {"notes": ["Relaxed Cu₃Au: space group Pm-3m, 4 atoms in the primitive cell, 12.86 Å³ per atom, 12.51 g/cm³", "Neighbours: Cu has 8 Cu at 2.63 Å and 4 Au at 2.63 Å [cuboctahedron]. Au has 12 Cu at 2.63 Å [cuboctahedron]. The shortest Au–Au distance is 3.72 Å.", "Formation energy: −0.034 eV per atom, from fcc Cu (space group Fm-3m) and fcc Au (space group Fm-3m).", "Magnetism: no moments. No lower state came from starting with parallel spins.", "Band gap (r²SCAN+D4): none, so it is a metal. The density of states at the Fermi level, averaged over about 0.1 eV, is 0.26 per eV per atom."]}, "run_times": {"this_calculation": ["r²SCAN+D4 single point, 4 runs (4 atoms): from 4 s (686 k-points, spin-polarised, light settings) to 5 s (256 k-points, spin-polarised) on 4 vCPUs (AMD EPYC), summing to 17 s.", "r²SCAN+D4 relaxation, 2 runs (4 atoms, 5 steps): 7 s (686 k-points) and 11 s (4,394 k-points) on 4 vCPUs (AMD EPYC).", "r²SCAN+D4 single point with band energies (4 atoms, 864 k-points, bands at 146 k-points): 8 s on 4 vCPUs (AMD EPYC).", "Together these used 2.9 vCPU-minutes."]}}